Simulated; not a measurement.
{"formula": "Cs4OIBr", "space_group": "P2_1/m", "property": "orbital make-up of the electronic states", "method": {"name": "r²SCAN+rVV10, with Löwdin's projections of the states", "program": "our DFT code", "known_error": "In our tests on 61 crystals, our DFT code and VASP agreed within 0.05 eV on a centre and 1 point on a share nine times in ten, but another choice of orbitals often changes a share by 10 to 60% of itself, and typically moves a centre by 0.1 eV, or by 0.3 for an early metal's d and 0.7 for a metal's p."}, "notes": ["Our DFT code projects the states on free atoms' orbitals, made orthogonal by Löwdin's method, and our own script averages over energy, so counts and shares are approximate.", "A shell's centre is the mean energy of the middle 80% of its filled states, over all its element's atoms, and its marks are the means around their 10% and 90% points. Its count includes its share of the bonds, so a formally empty shell has one too.", "What a shell has below the lowest energy that is counted, as in the 2s bands of N, O and F, is left out, so its count can be short.", "Energies are from the valence-band top, and states are counted down to −12 eV, or −17 for Cs 5p. A shell may have gaps between its marks, so its centre is a mean and needn't be a level. Weight in a distant band can pull a mark far out, and the centre too.", "The shares of the highest filled and the lowest empty state are means over any states that are degenerate with them. Those within 0.3 eV can differ, since a flatter band nearby can outweigh that state.", "The empty d shell of Cs isn't projected on, so the other atoms' shares take in part of that weight.", "These states are calculated without spin–orbit coupling, which would split Br 4p, Cs 5p and I 5p.", "The remaining notes are on the crystal's structure and ground state.", "The gap in r²SCAN+rVV10 is typically 20 to 30% too narrow, by our tests."], "caution": "Some of these results are doubtful; see the notes after them.", "values": {"filled_shells": {"Cs 5p": {"electrons_per_atom": 5.9, "centre_eV": -8.53, "lower_mark_eV": -9.0, "upper_mark_eV": -8.0}, "O 2p": {"electrons_per_atom": 5.4, "centre_eV": -0.11, "lower_mark_eV": -1.5, "upper_mark_eV": 0.0}, "I 5p": {"electrons_per_atom": 5.7, "centre_eV": -2.56, "lower_mark_eV": -2.8, "upper_mark_eV": -2.4}, "Br 4p": {"electrons_per_atom": 5.8, "centre_eV": -2.83, "lower_mark_eV": -3.0, "upper_mark_eV": -2.6}}, "shares_within_0.3_eV_of_the_valence_band_top_percent": {"O 2p": 86, "I 5p": 1, "the rest": 14}, "shares_within_0.3_eV_of_the_conduction_band_bottom_percent": {"I 5p": 1, "Br 4p": 1, "O 2p": 1, "the rest": 98}, "shares_of_the_highest_filled_state_percent": {"O 2p": 87, "I 5p": 1, "the rest": 12}, "shares_of_the_lowest_empty_state_percent": {"the rest": 100}}, "structure": {"cell": {"a": 7.207, "b": 7.861, "c": 11.504, "beta": 114.08}, "sites": [["Cs", "2e", 0.1356, 0.25, 0.4584], ["Cs", "2e", 0.1257, 0.25, 0.8521], ["Cs", "4f", 0.5677, -0.0035, 0.7636], ["O", "2e", 0.3217, 0.25, 0.7098], ["I", "2e", 0.7919, 0.25, 0.0874], ["Br", "2e", 0.6951, 0.25, 0.5334]], "relaxed_in": "r²SCAN+rVV10", "starting_structure": "a calculated one from the Alexandria database"}, "ground_state": {"method": "r²SCAN+rVV10", "program": "our DFT code", "energy_above_hull_meV_per_atom": 78, "magnetic_order": "none"}, "notes_on_the_results": {"notes": ["The highest energy at which Cs 5p holds most of the states is −7.78 eV, and the next band begins 4.70 eV above that.", "The rest of the states lies in shells that aren't named, such as most elements' outer s, or in no orbital, as between the atoms. At the conduction-band bottom it is so large that the named shells are a poor description. Most metals' empty p shells aren't projected on, so their neighbours' counts and shares take in part of that weight.", "The remaining notes are on the crystal's structure and ground state.", "The crystal's relaxation moved far from the starting structure."]}, "run_times": {"this_property": ["Our DFT code, r²SCAN+rVV10 single point with density of states (14 atoms, 48 k-points, 336-point k-mesh for the density of states): 73 s on 16 vCPUs (Intel Xeon)."]}}